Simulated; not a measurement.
{"formula": "Na3Mn2USe6", "space_group": "C2/m", "property": "Bader charges", "method": {"name": "r²SCAN, with Bader's analysis of the density", "program": "our DFT code", "known_error": "In our tests on over 100 crystals, our DFT code's and VASP's mean charges of an element differed by 0.01 e in the median, and by about 0.3 e at most, in perchlorates, where our DFT code's match a calculation with all the electrons."}, "notes": ["A Bader charge is not an oxidation state: in a salt it's usually smaller, and in an alloy it also counts how the atoms share the space.", "Our own script averages the atoms' charges, and gives any maximum of the density on a bond between two like atoms of a non-metal or metalloid to those atoms.", "The values leave out spin–orbit coupling.", "The remaining notes are on the crystal's structure and ground state.", "A partly filled 5f shell has several states in r²SCAN, and a calculation can end in one that is up to 0.1 eV per atom above the lowest, with another gap and another ranking of the magnetic orders.", "The ground state's moments on uranium are the spins alone, without the orbital moments that spin–orbit coupling brings. The real moments on uranium, and their order, may be quite different, or they may vanish.", "r²SCAN puts the filled 5f levels of uranium too high and the empty ones too low, so the real gap may be much wider than r²SCAN's.", "r²SCAN can choose the wrong magnetic order, or give one to a crystal that really has none."], "caution": "The crystal's structure or ground state is in some doubt; see the notes after the results.", "values": {"mean_charges_e": {"Na": 0.86, "Mn": 1.21, "U": 2.03, "Se": -1.17}, "mean_basin_volumes_Å3": {"Na": 9.5, "Mn": 12.8, "U": 19.5, "Se": 34.6}}, "structure": {"cell": {"a": 6.849, "b": 11.861, "c": 7.284, "beta": 108.26}, "sites": [["Na", "2a", 0, 0, 0], ["Na", "4g", 0, 0.3341, 0], ["Mn", "4h", 0, 0.1668, 0.5], ["U", "2d", 0, 0.5, 0.5], ["Se", "4i", 0.2369, 0, 0.7213], ["Se", "8j", 0.2423, 0.3315, 0.7222]], "relaxed_in": "r²SCAN", "starting_structure": "a calculated one from the Alexandria database"}, "ground_state": {"method": "r²SCAN", "program": "our DFT code", "energy_above_hull_meV_per_atom": 0, "magnetic_order": "ferromagnetic", "kind_of_order_is_decided_in_this_method": false}, "notes_on_the_results": {"notes": ["The remaining notes are on the crystal's structure and ground state.", "The magnetic order is undecided, since the lowest states are too close to rank with confidence.", "The gap depends on the order: in r²SCAN and on the same k-points, another state, with opposed spins and no net moment, has a gap that is 0.18 eV wider."]}, "run_times": {"this_property": ["Our DFT code, r²SCAN single point with Bader charges (12 atoms, 192 k-points, spin-polarised): 36 s on 16 vCPUs (Intel Xeon)."]}}